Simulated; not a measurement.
{"formula": "SiC", "space_group": "P3m1", "property": "Seebeck coefficient against doping and temperature", "of": {"carriers": "electrons"}, "method": {"name": "Boltzmann equation at a constant relaxation time, on r²SCAN's bands with spin–orbit coupling", "program": "Our DFT code and BoltzTraP2 26.3.1", "known_error": "In our only tests with gaps over 1 eV in r²SCAN, on three oxides and TiCoSb, whose gaps reach 2.2 eV, it fell short of all 14 measured coefficients, typically by a third. Our checks add no k-points between the lines that a note describes, so a value can occasionally be off by several times what they show, above all where many bands cross near an edge, as in a supercell."}, "notes": ["Each mass is that of one parabolic band with as many electrons and the same conductivity or Seebeck coefficient.", "While one sign of carrier conducts, the coefficient depends on how the relaxation time changes with energy, and not on its length. The second set of values has scattering in proportion to the density of states, which in doped crystals missed measurements by more, nearly always falling short, and sometimes had the wrong sign.", "The highest power factor is sought among the dopings of 10¹⁷ to 10²¹ per cm³ that give the coefficient the carriers' own sign, and leave the Fermi level within 0.5 eV of the gap.", "Doping only moves the Fermi level in the static crystal's bands, which is crude at 10²¹ per cm³. Phonon drag and polarons are left out, and whether the crystal can be so doped or so heated isn't calculated.", "The remaining notes are on the crystal's structure and ground state.", "The gap in r²SCAN is typically 20 to 30% too narrow, by our tests."], "caution": "Some of these results are doubtful; see the notes after them.", "structure": {"cell": {"a": 3.078, "c": 25.182}, "sites": [["Si", "1a", 0, 0, 0], ["Si", "1a", 0, 0, 0.2001], ["Si", "1a", 0, 0, 0.4001], ["Si", "1a", 0, 0, 0.6002], ["Si", "1b", "1/3", "2/3", 0.1001], ["Si", "1b", "1/3", "2/3", 0.5002], ["Si", "1b", "1/3", "2/3", 0.8001], ["Si", "1c", "2/3", "1/3", 0.3001], ["Si", "1c", "2/3", "1/3", 0.7], ["Si", "1c", "2/3", "1/3", 0.9001], ["C", "1a", 0, 0, 0.075], ["C", "1a", 0, 0, 0.275], ["C", "1a", 0, 0, 0.4751], ["C", "1a", 0, 0, 0.6752], ["C", "1b", "1/3", "2/3", 0.1753], ["C", "1b", "1/3", "2/3", 0.5754], ["C", "1b", "1/3", "2/3", 0.8753], ["C", "1c", "2/3", "1/3", 0.3753], ["C", "1c", "2/3", "1/3", 0.775], ["C", "1c", "2/3", "1/3", 0.9751]], "relaxed_in": "r²SCAN", "starting_structure": "a measured one from the Crystallography Open Database"}, "values": {"net_doping_per_cm3": [1e+18, 1e+19, 1e+20, 1e+21], "seebeck_coefficient_microvolt_per_K": {"300 K": [-507, -311, -130, -27], "600 K": [-595, -397, -206, -56], "900 K": [-644, -446, -252, -86]}, "seebeck_coefficient_with_scattering_by_density_of_states_microvolt_per_K": {"300 K": [-476, -280, -98, -24], "600 K": [-555, -357, -168, -41], "900 K": [-605, -407, -215, -56]}, "seebeck_coefficient_by_axis_microvolt_per_K": {"a": {"300 K": [-510, -314, -131, -27], "600 K": [-596, -399, -208, -56], "900 K": [-646, -448, -253, -86]}, "c": {"300 K": [-460, -264, -110, -9], "600 K": [-555, -358, -173, -23], "900 K": [-600, -402, -208, null]}}, "conductivity_over_relaxation_time_1e18_per_ohm_m_s": {"300 K": [0.057, 0.56, 5.5, 51], "600 K": [0.055, 0.55, 5.4, 50], "900 K": [0.053, 0.53, 5.3, 49]}, "conductivity_over_relaxation_time_by_axis_1e18_per_ohm_m_s": {"a": {"300 K": [0.08, 0.8, 7.9, 74], "600 K": [0.079, 0.79, 7.8, 74], "900 K": [0.077, 0.77, 7.7, 73]}, "c": {"300 K": [0.01, 0.097, 0.67, 2.9], "600 K": [0.007, 0.069, 0.61, 2.9], "900 K": [0.0057, 0.056, 0.52, 2.8]}}, "fermi_level_above_the_conduction_band_bottom_eV": {"300 K": [-0.09, -0.03, 0.06, 0.32], "600 K": [-0.23, -0.11, 0.03, 0.32], "900 K": [-0.4, -0.21, -0.02, 0.31]}, "conductivity_mass_in_electron_masses": {"300 K": [0.5, 0.5, 0.51, 0.56], "600 K": [0.51, 0.52, 0.52, 0.56], "900 K": [0.53, 0.53, 0.53, 0.57]}, "seebeck_mass_in_electron_masses": {"300 K": [1.1, 1.1, 1.1, 0.9], "600 K": [1.1, 1.1, 1.1, 0.94], "900 K": [1.1, 1.1, 1.1, 1.0]}, "highest_power_factor_over_relaxation_time_1e10_W_per_m_K2_s": {"300 K": 9.3, "600 K": 26, "900 K": 43}, "doping_at_that_power_factor_per_cm3": {"300 K": 9e+19, "600 K": 2e+20, "900 K": 4e+20}, "seebeck_coefficient_at_that_power_factor_microvolt_per_K": {"300 K": -140, "600 K": -142, "900 K": -150}, "gap_of_these_bands_eV": 2.37}, "ground_state": {"method": "r²SCAN", "program": "our DFT code", "energy_above_hull_meV_per_atom": 0, "magnetic_order": "none"}, "notes_on_the_results": {"notes": ["The bands have a gap of 2.37 eV, against a gap of 2.37 eV without spin–orbit coupling.", "The sums count the calculated bands' states within 1.2 eV of the band edges, with BoltzTraP2's limit on the Fermi function's argument (fd._FD_XMAX) set to 60. For the second set, our script finds the mean squared velocity at each energy in bins of 0.005 meV, on up to eight randomly shifted k-meshes.", "BoltzTraP2 interpolated the bands from 630 k-points that symmetry leaves distinct, and misses further points near the edges by about 4 meV. The crystal's lattice planes lie up to 25.2 Å apart, so each k-point near a band edge was put on a line of 16 across the zone, at right angles to those planes. As a check, the sums were repeated with lines of half as many, and with a Fourier series that is smoother from one line to the next, each time with other random shifts. That changes the given tables of Seebeck coefficients and conductivities by 3% or less, with a coefficient's size taken as at least 86 μV/K and at most 500. Any that it changes by over 5%, or doesn't give, is null, as is an axis's coefficient wherever its conductivity is. So is any mass or power factor that rests on one, or itself changes by over 10%, or whose best doping isn't settled.", "The values without an axis are for grains of all orientations side by side. It can conduct under 5% as well along c as it does at best, so the coefficient there is of little use.", "The remaining notes are on the crystal's structure and ground state.", "Another structure of this formula is level with the crystal within the error of its estimate. The estimate rests on a stored DFT result in VASP's r²SCAN, shifted by a fit to the scale of our DFT code's r²SCAN. Only the shift depends on a structure that a learned potential relaxed."]}, "run_times": {"this_property": ["Our DFT code, r²SCAN+SOC single point with band energies, 6 runs (20 atoms, 64 k-points): from 18 s (bands at 27 k-points) to 4.7 min (bands at 172 k-points) on 16 vCPUs, summing to 10 min.", "BoltzTraP2, band interpolation and Boltzmann transport, 3 runs (20 atoms, 50 bands): from 71 s (326 irreducible k-points) to 3.7 min (630 irreducible k-points) on 4 vCPUs (AMD EPYC), summing to 8.0 min.", "Together these used 3.3 vCPU-hours."]}}